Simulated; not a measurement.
{"formula": "Y2Co3", "space_group": "Immm", "property": "altermagnetism and spin splitting", "method": {"name": "r²SCAN", "program": "dft", "known_error": "Its classing of a given order agreed with a second analysis for all 137 antiferromagnets in our tests, so it is as sure as the calculated order and structure."}, "notes": ["The remaining notes are on the crystal's structure and ground state.", "r²SCAN can give a metal moments that are too large, or that the real one lacks, and can choose the wrong order."], "structure": {"cell": {"a": 4.221, "b": 4.833, "c": 8.778}, "sites": [["Y", "4i", 0, 0, 0.3091], ["Co", "2b", 0, 0.5, 0.5], ["Co", "4g", 0, 0.2539, 0]], "relaxed_in": "r²SCAN", "starting_structure": "a calculated one from the Alexandria database"}, "values": {"is_altermagnet": false, "largest_spin_moment_within_a_sphere_μB": 1.77}, "ground_state": {"method": "r²SCAN", "program": "dft", "energy_above_hull_meV_per_atom": 0, "magnetic_order": "antiferromagnetic"}, "notes_on_the_results": {"notes": ["In the calculated order, spins are parallel out to 4.22 Å, and opposed in all of the Co1–Co2 pairs at 4.55 Å and in none of the Co1–Co1 pairs at 4.83 Å. An element's sites are numbered as they come in the structure. The real crystal's pattern can be another.", "It isn't an altermagnet, since a translation takes one spin's atoms to the other's, which makes the two spins' bands the same at every k-point. None of the orders that were searched is one."]}}